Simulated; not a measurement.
{"formula": "Ba2Ca(BO3)2", "space_group": "C2/m", "property": "point defect", "of": {"defect": "K on Ba's site"}, "method": {"name": "HSE06 supercell at one k-point, with the atoms held where r²SCAN left them after a search in PBEsol, and corrected for its size", "program": "VASP 6.6.1, with our DFT code for the band gap and the permittivities, and pydefect 0.10.1 for the correction", "known_error": "Only two deep acceptors' levels were checked, which were 0.06 and 0.13 eV deeper than measured; it binds localised holes less deeply than our study in r²SCAN, by up to 2 eV in the widest gaps."}, "notes": ["Charges from +1 to −1 were calculated, in a supercell of 66 atoms whose images lie 9.7 Å apart. There, at one mean-value k-point, away from Γ, VASP relaxed eight defect structures with PBEsol, and then, with r²SCAN, the best at each charge that the defect held. A relaxation stops, often at its first step in the second functional, once it is predicted to gain under 4 meV more in the first or 8 meV in the second, and that gain is counted. One that runs out of steps may have up to 50 meV left. The size correction (after Kumagai and Oba) uses a static permittivity of 10.9 to 13.0 by axis.", "Only the nearest neighbours are listed, so longer bonds may be left out.", "The remaining notes are on the crystal's structure and ground state.", "The gap in r²SCAN is typically 20 to 30% too narrow, by our tests."], "caution": "Some of these results are doubtful; see the notes after them.", "values": {"host_band_gap_eV": 5.9, "stable_charges": [0, -1], "further_charges_may_be_stable": true, "transition_levels": [{"charges": "0/-1", "above_valence_band_eV": null, "below_conduction_band_eV": null}]}, "structure": {"cell": {"a": 9.674, "b": 5.446, "c": 6.64, "beta": 119.52}, "sites": [["Ba", "4i", 0.2115, 0, 0.6843], ["Ca", "2a", 0, 0, 0], ["B", "4i", 0.4371, 0, 0.2449], ["O", "4i", 0.2771, 0, 0.1763], ["O", "8j", 0.0176, 0.2805, 0.2733]], "relaxed_in": "r²SCAN", "starting_structure": "a measured one from the Crystallography Open Database"}, "ground_state": {"method": "r²SCAN", "program": "our DFT code", "energy_above_hull_meV_per_atom": 0, "magnetic_order": "none"}, "notes_on_the_results": {"notes": ["VASP then ran HSE06 on two of the defect's structures and on the perfect cell, with the atoms held. Those are the states that were stable in r²SCAN or might become so, and the hybrid hasn't tested any other charge. The valence-band top is the perfect cell's highest level, moved by r²SCAN's step from its k-point to the true top, and the gap of 5.9 eV is HSE06's by our DFT code.", "As the Fermi level rises through the gap, the defect's charge goes from 0 to −1. (0/−1) isn't settled: at a charge of 0, the study in r²SCAN, with self-interaction taken out, traps its hole, and the hybrid binds it less than that study does, and by under 0.6 eV if at all, on a structure from that study. It isn't known whether the defect can turn positive.", "Counting from the valence-band top, the study from r²SCAN's energies, in the same gap, has (0/−1) at 1.22 eV. That study's energy at a charge of 0 isn't plain r²SCAN's, whose self-interaction tends to spread a carrier. The trapped hole's energy is taken from its orbital, as calculated in the same structure without that carrier.", "At a charge of −1, it has 9 O at 2.78 to 3.14 Å and 4 B at 3.19 to 3.25 Å, where Ba had 9 O at 2.77 to 3.01 Å and 4 B at 3.19 to 3.26 Å.", "With self-interaction taken out, the study in r²SCAN traps a hole 1.22 eV from the valence-band top, at a charge of 0. Methods can differ by half an eV or more on such a carrier, even on one structure.", "These further numbers aren't settled. A state at a charge of 0 isn't counted, since a carrier is bound less than in r²SCAN with its self-interaction taken out. If it is counted, then by HSE06's own states, at 0 and −1, (0/−1) lies 0.50 eV above the valence-band top. The energy of so spread a hole depends on the cell. At its one k-point, the perfect crystal's highest filled level lies 0.04 eV below the valence-band top, and the hole gains up to 0.14 eV by exchange with itself.", "No starting structure put a second hole into the first one's distortion, so a state with two may lie lower than any here, which would deepen its level or add one.", "HSE06 often makes so wide a gap too narrow, by a few tenths of an eV or, in the widest, by over 2 eV, so levels may lie further from one edge or both than is given, and one just inside the true gap may be missed."]}, "run_times": {"this_property": ["Our DFT code, r²SCAN single point (11 atoms, 60 k-points): 13 s on 4 vCPUs (AMD EPYC).", "Our DFT code, HSE06 single point (11 atoms, 36 k-points): 19 s on 16 vCPUs (AMD EPYC).", "Our DFT code, r²SCAN single point with band energies (11 atoms, 135 k-points, bands at 4 k-points): 17 s on 4 vCPUs (AMD EPYC).", "Our DFT code, r²SCAN DFPT Γ-point phonons, permittivity and Born charges with their ground state (11 atoms, 60 k-points, further k-points of its own for the field's response): 18 s on 16 vCPUs (AMD EPYC).", "pydefect, finite-size charge corrections, 17 runs: 2 to 5 s each on 4 vCPUs (AMD EPYC), summing to 53 s.", "Its runs, timed or not, include those on the perfect crystal, and the semilocal search for the defect's structures."]}}